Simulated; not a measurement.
{"formula": "KYGe2Br8", "space_group": "P-1", "property": "effective masses", "method": {"name": "r²SCAN+rVV10 without spin–orbit coupling or phonons, as the bare bands' conductivity masses, averaged over each edge's carriers at 300 K", "program": "The DFT code and BoltzTraP2 26.3.1", "known_error": "In our tests against HSE06 with spin–orbit coupling, r²SCAN's mean masses were 8% off for the electrons of 12 semiconductors and 13% off for the holes of nine, which were mostly too light."}, "notes": ["A carrier's mass is the harmonic mean over directions.", "The distance to the next band is the least at one k-point, among the states within 0.1 eV of the edge.", "Coordinates of k are in the reciprocal axes of the conventional cell.", "The remaining notes are on the crystal's structure and ground state.", "The gap of a halide in r²SCAN+rVV10 is typically 25 to 35% too narrow, by our tests."], "values": {"electron_mass_mₑ": 0.94, "electron_masses_by_direction_mₑ": {"at 3° from [1−10]": 0.54, "at 7° from [11−1]": 0.9, "at 8° from [111]": 4.1}, "electron_density_of_states_mass_mₑ": 3.5, "effective_density_of_conduction_states_at_300_K_per_cm3": 1.6e+20, "conduction_bottom_at": "zone-boundary point k = (0, 0.5, 0)", "distance_to_the_next_conduction_band_eV": 0.06, "hole_mass_mₑ": 1.6, "hole_masses_by_direction_mₑ": {"at 18° from [1−10]": 0.8, "at 13° from [11−1]": 2.5, "at 23° from [101]": 6.0}, "hole_density_of_states_mass_mₑ": 2.5, "effective_density_of_valence_states_at_300_K_per_cm3": 9.8e+19, "valence_top_at": "zone-boundary point k = (0.5, 0, 0.5)", "distance_to_the_next_valence_band_eV": 0.01}, "structure": {"cell": {"a": 6.388, "b": 7.042, "c": 8.97, "alpha": 85.52, "beta": 88.44, "gamma": 87.97}, "sites": [["K", "1a", 0, 0, 0], ["Y", "1b", 0, 0, 0.5], ["Ge", "2i", 0.4784, 0.4677, 0.2517], ["Br", "2i", 0.2423, 0.8318, 0.2847], ["Br", "2i", 0.2404, 0.334, 0.4731], ["Br", "2i", 0.2727, 0.8594, 0.7261], ["Br", "2i", 0.2583, 0.3735, 0.0509]], "relaxed_in": "r²SCAN+rVV10", "starting_structure": "a calculated one from the Alexandria database"}, "ground_state": {"method": "r²SCAN+rVV10", "program": "dft", "energy_above_hull_meV_per_atom": 57, "magnetic_order": "none"}, "notes_on_the_results": {"notes": ["The conduction band comes within 0.02 eV of its bottom at the zone-boundary point k = (0.5, 0, 0.5) too."]}, "run_times": {"this_property": ["r²SCAN+rVV10 single point with band energies, 5 runs (12 atoms, 24 k-points): from 15 s (bands at 268 k-points) to 22 s (bands at 320 k-points) on 16 vCPUs (Intel Xeon), summing to 97 s.", "BoltzTraP2, band interpolation and Boltzmann transport (12 atoms, 5 bands, 595 irreducible k-points): 5 s on 4 vCPUs (AMD EPYC).", "Together these used 26 vCPU-minutes."]}}